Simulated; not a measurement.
{"formula": "Sc4IrCl4", "space_group": "C2/c", "property": "relaxed structure and formation energy", "method": {"name": "r²SCAN", "program": "dft", "known_error": "On oxides and halides in our tests, it missed measured formation enthalpies by 0.07 eV per atom and volumes by 1% on average. Its competing phases and elements may have used any of our builds. Put on one zero, their energies agreed within 0.13 meV per atom in nine of ten, but about one magnetic run in fifty ended in another state."}, "notes": ["A learned potential took the relaxation's first steps, and DFT finished it. No distortion of lower symmetry was looked for, except any that an order of spins or orbitals brings, so the crystal may be unstable against one.", "The values with spin–orbit coupling rest on a further run, with no atom moved. All the others leave it out.", "The hull is built from a list of measured and predicted phases of these elements, in the same method. Most of those were relaxed by a learned potential and then loosely by DFT, which in a few left the potential's cell as it was.", "In our tests the cohesive energies of 22 transition metals missed by 0.4 eV per atom on average, and a compound carries its elements' errors in proportion.", "The states at the Fermi level are averaged over about 0.1 eV.", "A label such as Sc1 counts that element's sites, in the structure's order.", "The formation energy is relative to hcp Sc (ferromagnetic in r²SCAN, unlike the real metal; the moments lower that metal by about 40 meV per Sc atom), fcc Ir and Cl₂ molecules.", "Our list of phases has no other structure of this formula, so none was compared."], "structure": {"cell": {"a": 11.232, "b": 11.13, "c": 6.325, "beta": 90.46}, "sites": [["Sc", "8f", 0.0797, 0.1871, 0.4862], ["Sc", "8f", 0.1777, 0.0774, 0.0128], ["Ir", "4e", 0, 0.9702, 0.25], ["Cl", "8f", 0.1213, 0.3032, 0.1093], ["Cl", "8f", 0.1945, 0.3878, 0.6108]], "relaxed_in": "r²SCAN", "before_relaxation": {"source": "a guess, made by putting other elements into another crystal's structure, and relaxing or resizing it with learned potentials", "space_group": "C2/c", "cell": {"a": 11.48, "b": 11.359, "c": 6.046, "beta": 90.8}, "sites": [["Sc", "8f", 0.0794, 0.1851, 0.4875], ["Sc", "8f", 0.1815, 0.0776, 0.0141], ["Ir", "4e", 0, 0.9863, 0.25], ["Cl", "8f", 0.1188, 0.2982, 0.0977], ["Cl", "8f", 0.1967, 0.3891, 0.5989]]}}, "values": {"formation_energy_eV_per_atom": -1.767, "energy_above_hull_meV_per_atom": 23, "cohesive_energy_eV_per_atom": 4.93, "band_gap_eV": 0.0, "states_at_fermi_level_per_eV_per_atom": 0.41, "unenhanced_sommerfeld_coefficient_mJ_per_K2_per_mol_of_atoms": 0.96, "density_g_per_cm3": 4.32, "volume_Å3_per_atom": 21.96, "magnetic_order": "none", "formation_energy_with_spin_orbit_eV_per_atom": -1.767, "band_gap_with_spin_orbit_eV": 0.0, "states_at_fermi_level_with_spin_orbit_per_eV_per_atom": 0.41, "dimensions_of_bonding": 3, "is_polar": false, "nearest_neighbours_Å": {"Sc–Ir": 2.58, "Sc–Cl": 2.66}, "neighbours": {"Sc1": "2 Ir at 2.58 and 2.97 Å, 4 Cl at 2.67 to 2.75 Å and 4 Sc at 3.14 to 3.47 Å", "Sc2": "2 Ir at 2.64 and 2.78 Å, 4 Cl at 2.66 to 2.80 Å and 6 Sc at 3.14 to 3.71 Å", "Ir": "8 Sc at 2.58 to 2.97 Å", "Cl1": "4 Sc at 2.66 to 2.75 Å", "Cl2": "4 Sc at 2.67 to 2.80 Å"}, "shortest_distances_of_other_pairs_Å": {"Ir–Ir": 3.23}, "lowest_mixture_of_other_formulas": [{"formula": "Sc4IrCl5", "space_group": "P4_2/nnm", "share_of_atoms": 0.756, "formation_energy_eV_per_atom": -1.939, "structure_is_by_analogy": true}, {"formula": "Sc11Ir4", "space_group": "Fm-3m", "share_of_atoms": 0.133, "formation_energy_eV_per_atom": -0.746, "structure_is_from": "the Materials Project"}, {"formula": "Sc2Cl3", "space_group": "Pbam", "share_of_atoms": 0.111, "formation_energy_eV_per_atom": -2.037, "structure_is_from": "our own calculations"}], "energy_above_that_mixture_meV_per_atom": 23}, "notes_on_the_results": {"notes": ["Through its 4 Cl, Sc1 shares edges with 3 Sc, and corners with 6 Sc (Sc–Cl–Sc 71 to 151°). Through its 4 Cl, Sc2 shares edges with 2 Sc, and corners with 8 Sc (Sc–Cl–Sc 71 to 151°). That count leaves out Ir.", "No lower state came from starting with parallel or opposed spins. The first, coarse run had moments, which died in the relaxation."]}, "run_times": {"relaxation_and_ground_state": ["The learned potential PET-MAD, first guess at the structure, which DFT may not use (18 atoms): 12 s on 4 vCPUs (AMD EPYC).", "r²SCAN single point (18 atoms, 24 k-points, spin-polarised): 33 s on 4 vCPUs (Intel Xeon).", "r²SCAN single point, 10 runs: from 11 s (18 atoms, 96 k-points, light settings) to 78 s (36 atoms, 48 k-points, spin-polarised, light settings) on 16 vCPUs (Intel Xeon), summing to 6.5 min.", "r²SCAN relaxation, 2 runs (18 atoms, 96 k-points, spin-polarised, 9 steps): 91 to 95 s each on 16 vCPUs (Intel Xeon).", "r²SCAN single point with band energies (18 atoms, 120 k-points, bands at 171 k-points): 34 s on 16 vCPUs (Intel Xeon).", "r²SCAN single point with density of states (18 atoms, 54 k-points, 432-point k-mesh for the density of states): 19 s on 16 vCPUs (Intel Xeon).", "r²SCAN+SOC single point with density of states (18 atoms, 54 k-points, 432-point k-mesh for the density of states): 74 s on 16 vCPUs (Intel Xeon).", "Together these used 3.2 vCPU-hours."]}}